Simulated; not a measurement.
{"formula": "Na4PbSi2Se6", "space_group": "C2", "property": "band gap", "method": {"name": "HSE06, without phonons or spin–orbit coupling, but for the values that name the coupling", "program": "dft", "known_error": "In our tests on 56 compounds of Tl, Pb or Bi, HSE06 without spin–orbit coupling missed the measured gap by 0.5 eV on average, and was usually too wide."}, "notes": ["HSE06's band edges were sought on its k-mesh, at points where the ground state's bands lie at or near their edges, and where its own levels pointed to a narrower gap. So a place that symmetry doesn't fix is usually taken from those bands, and is only rough.", "The change that spin–orbit coupling makes to the gap is from HSE06 made self-consistent with it.", "In our tests on 16 gaps under 4 eV, HSE06 with the coupling was 0.2 eV narrower than measured on average, and it can be 1 eV narrower in an ionic crystal.", "Coordinates of k are in the reciprocal axes of the conventional cell."], "structure": {"cell": {"a": 7.034, "b": 12.147, "c": 7.873, "beta": 107.39}, "sites": [["Na", "2a", 0, 0, 0], ["Na", "2a", 0, 0.3206, 0], ["Na", "2a", 0, 0.6498, 0], ["Na", "2b", 0, 0.4893, 0.5], ["Pb", "2b", 0, 0.1585, 0.5], ["Si", "4c", 0.0503, 0.8239, 0.6551], ["Se", "4c", 0.2263, 0.8261, 0.2512], ["Se", "4c", 0.2326, 0.6673, 0.747], ["Se", "4c", 0.2408, 0.9771, 0.7492]], "relaxed_in": "r²SCAN+rVV10", "starting_structure": "a calculated one from the Materials Project"}, "values": {"band_gap_eV": 2.72, "gap_type": "indirect", "valence_top_at": "near k = (0.11, 0.2, 0.44)", "conduction_bottom_at": "near k = (0.32, 1, −0.19)", "least_direct_gap_eV": 2.81, "least_direct_gap_at": "zone-boundary point k = (0, 0, 0.5)", "band_gap_with_spin_orbit_eV": 2.28, "least_direct_gap_with_spin_orbit_eV": 2.56}, "ground_state": {"method": "r²SCAN+rVV10", "program": "dft", "energy_above_hull_meV_per_atom": 0, "band_gap_eV": 2.37, "band_gap_with_spin_orbit_eV": 1.94, "magnetic_order": "none"}, "run_times": {"this_property": ["HSE06 single point with band energies, 2 runs (13 atoms): 17 s (18 k-points, bands at 3 k-points) and 24 s (30 k-points, bands at 6 k-points) on 16 vCPUs (AMD EPYC).", "HSE06+SOC single point with band energies (13 atoms, 18 k-points, bands at 3 k-points): 3.2 min on 32 vCPUs (Intel Xeon).", "Together these used 1.9 vCPU-hours."]}}